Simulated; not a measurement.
{"formula": "V4C2AsS", "space_group": "P-6m2", "property": "plasma frequency and Fermi velocity", "method": {"name": "r²SCAN", "program": "The DFT code and BoltzTraP2 26.3.1", "known_error": "In our tests on 28 metals, its plasma frequencies missed the measured ones by 13% in the median and were mostly too high, most of all in the magnets Fe and FeSn, at 1.7 and 2.6 times the measured."}, "notes": ["BoltzTraP2 interpolated the bands from 425 irreducible k-points. The sums over the Fermi surface are at 300 K, without spin–orbit coupling. The plasma frequency is Drude's, unscreened. All electrons are taken to have one mean free path λ, which isn't calculated. Correlations that make electrons heavier are left out."], "structure": {"cell": {"a": 3.112, "c": 10.948}, "sites": [["V", "2g", 0, 0, 0.3502], ["V", "2h", "1/3", "2/3", 0.1649], ["C", "2i", "2/3", "1/3", 0.2562], ["As", "1a", 0, 0, 0], ["S", "1d", "1/3", "2/3", 0.5]], "relaxed_in": "r²SCAN", "starting_structure": "a calculated one from the Open Quantum Materials Database"}, "values": {"plasma_frequency_eV": 3.88, "rms_fermi_velocity_1e5_m_per_s": 3.46, "resistivity_times_mean_free_path_1e-16_ohm_m2": 12.1, "lowest_plasma_frequency_eV": 3.57, "highest_plasma_frequency_eV": 4.03, "resistivity_times_mean_free_path_along_best_axis_1e-16_ohm_m2": 10.9, "resistivity_times_mean_free_path_along_worst_axis_1e-16_ohm_m2": 15.3}, "ground_state": {"method": "r²SCAN", "program": "dft", "energy_above_hull_meV_per_atom": 64, "magnetic_order": "none"}, "notes_on_the_results": {"notes": ["The plasma frequency is 4.03 eV in the ab plane and 3.57 along c, with a root mean square of 3.88. On their own k-mesh, these sums have 0.55 states per eV and atom at the Fermi level.", "The resistivity times λ is 10.9 × 10⁻¹⁶ Ω m² in the ab plane and 15.3 along c, with a harmonic mean of 12.1."]}, "run_times": {"this_property": ["r²SCAN single point with band energies, 2 runs (8 atoms, 676 k-points): 17 s (bands at 81 k-points) and 25 s (bands at 192 k-points) on 4 vCPUs (AMD EPYC).", "r²SCAN single point with band energies, 3 runs (8 atoms, 676 k-points): from 10 s (bands at 425 k-points) to 14 s (bands at 320 k-points) on 16 vCPUs (AMD EPYC), summing to 35 s.", "BoltzTraP2, band interpolation and Boltzmann transport, 3 runs (8 atoms): from 4 s (7 bands, 81 irreducible k-points) to 4 s (6 bands, 425 irreducible k-points) on 4 vCPUs (AMD EPYC), summing to 12 s.", "Together these used 13 vCPU-minutes."]}}